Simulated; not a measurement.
{"formula": "MgZnSe2", "space_group": "P3m1", "property": "point defect", "of": {"defect": "Al on Zn's site"}, "method": {"name": "r²SCAN+rVV10 supercell at one k-point, searched from several starting structures in PBEsol, corrected for its size, and set against HSE06's band edges", "program": "VASP 6.6.1, with our DFT code for the band edges and the permittivity, and pydefect 0.10.1 for the correction"}, "notes": ["Charges from +1 to −1 were calculated, in a supercell of 48 atoms whose images lie 10.6 Å apart. There, at one mean-value k-point, away from Γ, VASP relaxed eleven defect structures with PBEsol, and then, with r²SCAN+rVV10, the best at each charge that the defect held. A relaxation stops, often at its first step in the second functional, once it is predicted to gain under 4 meV more in the first or 8 meV in the second, and that gain is counted. One that runs out of steps may have up to 50 meV left. The size correction (after Kumagai and Oba) uses a static permittivity of 8.0 to 8.1 by axis.", "The remaining notes are on the crystal's structure and ground state.", "The gap in r²SCAN+rVV10 is typically 20 to 30% too narrow, by our tests."], "caution": "Some of these results are doubtful; see the notes after them.", "values": {"host_band_gap_eV": 2.77, "stable_charges": [1, 0], "transition_levels": [{"charges": "+1/0", "above_valence_band_eV": 2.74, "below_conduction_band_eV": 0.03, "kind": "shallow donor"}], "formation_energy_with_fermi_level_at_valence_band_top_eV": {"+1": -1.81, "0": 0.93}, "formation_energy_with_fermi_level_in_mid_gap_eV": -0.42, "growth_for_these_energies": {"favours_the_defect": "most", "chemical_potentials_from_elements_at_0_K_eV": {"Al": -0.1, "Zn": 0.0}, "in_equilibrium_with": ["the phases into which the crystal would decompose, in its place", "elemental Zn", "solid ZnSe from the Materials Project", "solid ZnAl₂Se₄ from the Materials Project"]}}, "structure": {"cell": {"a": 4.086, "c": 6.706}, "sites": [["Mg", "1a", 0, 0, 0], ["Zn", "1b", "1/3", "2/3", 0.4989], ["Se", "1a", 0, 0, 0.6157], ["Se", "1b", "1/3", "2/3", 0.1341]], "relaxed_in": "r²SCAN+rVV10", "starting_structure": "a calculated one from the Open Quantum Materials Database"}, "ground_state": {"method": "r²SCAN+rVV10", "program": "our DFT code", "energy_above_hull_meV_per_atom": 33, "magnetic_order": "none"}, "notes_on_the_results": {"notes": ["Aligned by the mean electrostatic potential, HSE06's valence-band top lies 0.33 eV below r²SCAN+rVV10's, and its conduction-band bottom 0.21 eV above r²SCAN+rVV10's, whose gap is 2.23 eV with the supercell's settings. Unless it is said below, a deep level stays put while those edges move, so its depth changes by that edge's shift.", "The level (+1/0) is shallow: no deeper state of its electron was found by a search that began in PBEsol, and a hydrogen-like model with a calculated band mass of 0.17 free-electron masses binds it by roughly 0.035 eV.", "At a charge of +1, it has 4 Se at 2.39 to 2.43 Å, where Zn had 4 Se at 2.45 to 2.49 Å.", "These energies put the crystal 33 meV per atom above its competing phases of other formulas, so it is taken as level with them, which narrows the chemical potentials' range or fixes them.", "With the Fermi level at the valence-band top, the formation energy is 4.92 eV at a charge of −1. By these runs that charge is never stable, and in a larger cell the defect may not keep it.", "With the Fermi level less than 1.81 eV above the valence-band top its energy is below zero, so it would form until it had pushed the Fermi level back.", "Only the nearest neighbours are listed, so longer bonds may be left out. HSE06 often makes so wide a gap too narrow, by a few tenths of an eV or, in the widest, by over 2 eV, so levels may lie further from one edge or both than is given, and one just inside the true gap may be missed. The edges' error also passes into the formation energies of charged states, and of those with a shallow or localised carrier.", "The remaining notes are on the crystal's structure and ground state.", "Another structure of this formula, one from Alexandria in space group Pna2_1, lies 9 meV per atom below the crystal."], "on_the_method": {"known_error": "Twenty donors' levels were 0.15 eV from measured ones on average, but the seven deeper than 0.1 eV were 0.4 off and the worst 1.4; formation energies were 0.5 eV off for Schottky and Frenkel pairs, nearly all in halides, and a like calculation of neutral oxygen vacancies was 0.8 eV off."}}, "run_times": {"this_property": ["Our DFT code, r²SCAN single point, 2 runs (4 atoms): 5 s (450 k-points) and 6 s (144 k-points) on 4 vCPUs (AMD EPYC).", "Our DFT code, r²SCAN single point with band energies, 2 runs (4 atoms, 144 k-points): 4 s (bands at 4 k-points) and 6 s (bands at 82 k-points) on 4 vCPUs (AMD EPYC).", "Our DFT code, HSE06 single point (4 atoms, 144 k-points): 14 s on 16 vCPUs (AMD EPYC).", "Our DFT code, r²SCAN single point with band energies (4 atoms, 240 k-points, bands at 4 k-points): 7 s on 4 vCPUs (AMD EPYC).", "Our DFT code, r²SCAN DFPT Γ-point phonons, permittivity and Born charges with their ground state (4 atoms, 196 k-points, further k-points of its own for the field's response): 58 s on 4 vCPUs (AMD EPYC).", "pydefect, finite-size charge corrections, 13 runs: 2 to 3 s each on 4 vCPUs (AMD EPYC), summing to 34 s.", "Its runs, timed or not, include those on the perfect crystal, and any on an element, but not those behind its hull of competing phases."]}}